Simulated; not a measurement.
{"formula": "Nb5Pt4Au", "space_group": "P4/mmm", "property": "relaxed structure and formation energy", "method": {"name": "r²SCAN", "program": "dft", "known_error": "On alloys and other crystals with few anions or none in our tests, it missed measured formation enthalpies by 0.05 eV per atom and volumes by 1.5% on average. Its competing phases and elements may have used any of our builds. Put on one zero, their energies agreed within 0.13 meV per atom in nine of ten, but about one magnetic run in fifty ended in another state."}, "notes": ["A learned potential took the relaxation's first steps, and DFT finished it. No distortion of lower symmetry was looked for, except any that an order of spins or orbitals brings, so the crystal may be unstable against one.", "The values with spin–orbit coupling rest on a further run, with no atom moved. All the others leave it out.", "The hull is built from a list of measured and predicted phases of these elements, in the same method. Most of those were relaxed by a learned potential and then loosely by DFT, which in a few left the potential's cell as it was.", "In our tests the cohesive energies of 22 transition metals missed by 0.4 eV per atom on average, and a compound carries its elements' errors in proportion.", "The states at the Fermi level are averaged over about 0.1 eV.", "A label such as Nb1 counts that element's sites, in the structure's order.", "The formation energy is relative to bcc Nb, fcc Pt and fcc Au.", "Our list of phases has no other structure of this formula, so none was compared."], "values": {"formation_energy_eV_per_atom": -0.593, "energy_above_hull_meV_per_atom": 11, "cohesive_energy_eV_per_atom": 6.42, "band_gap_eV": 0.0, "states_at_fermi_level_per_eV_per_atom": 0.58, "unenhanced_sommerfeld_coefficient_mJ_per_K2_per_mol_of_atoms": 1.36, "density_g_per_cm3": 14.61, "volume_Å3_per_atom": 16.39, "magnetic_order": "none", "formation_energy_with_spin_orbit_eV_per_atom": -0.597, "band_gap_with_spin_orbit_eV": 0.0, "states_at_fermi_level_with_spin_orbit_per_eV_per_atom": 0.58, "dimensions_of_bonding": 3, "is_polar": false, "nearest_neighbours_Å": {"Au–Au": 2.81, "Nb–Nb": 2.81, "Pt–Pt": 2.81}, "neighbours": {"Nb1": "4 Nb at 2.81 Å and 8 Pt at 2.86 Å [cuboctahedron]", "Nb2": "4 Nb at 2.81 Å and 8 Pt (4 at 2.85 and 4 at 2.86 Å) [cuboctahedron]", "Nb3": "4 Nb at 2.81 Å, 4 Pt at 2.84 Å and 4 Au at 2.95 Å [cuboctahedron]", "Pt1": "4 Pt at 2.81 Å and 8 Nb (4 at 2.85 and 4 at 2.86 Å) [cuboctahedron]", "Pt2": "4 Pt at 2.81 Å and 8 Nb (4 at 2.84 and 4 at 2.86 Å) [cuboctahedron]", "Au": "4 Au at 2.81 Å and 8 Nb at 2.95 Å [cuboctahedron]"}, "lowest_mixture_of_other_formulas": [{"formula": "NbPt", "space_group": "P4/mmm", "share_of_atoms": 0.8, "formation_energy_eV_per_atom": -0.71, "structure_is_by_analogy": true}, {"formula": "Nb3Au2", "space_group": "I4/mmm", "share_of_atoms": 0.125, "formation_energy_eV_per_atom": -0.193, "structure_is_from": "the Materials Project"}, {"formula": "NbAu2", "space_group": "P6/mmm", "share_of_atoms": 0.075, "formation_energy_eV_per_atom": -0.168, "structure_is_from": "the Materials Project"}], "energy_above_that_mixture_meV_per_atom": 11}, "structure": {"cell": {"a": 2.813, "c": 20.711}, "sites": [["Nb", "1a", 0, 0, 0], ["Nb", "2g", 0, 0, 0.1979], ["Nb", "2g", 0, 0, 0.3951], ["Pt", "2h", 0.5, 0.5, 0.0991], ["Pt", "2h", 0.5, 0.5, 0.297], ["Au", "1d", 0.5, 0.5, 0.5]], "relaxed_in": "r²SCAN", "before_relaxation": {"source": "a calculated one from the Alexandria database", "space_group": "P4/mmm", "cell": {"a": 2.843, "c": 20.714}, "sites": [["Nb", "1a", 0, 0, 0], ["Nb", "2g", 0, 0, 0.1981], ["Nb", "2g", 0, 0, 0.3956], ["Pt", "2h", 0.5, 0.5, 0.0991], ["Pt", "2h", 0.5, 0.5, 0.297], ["Au", "1d", 0.5, 0.5, 0.5]]}}, "notes_on_the_results": {"notes": ["No lower state came from starting with parallel or opposed spins."]}, "run_times": {"relaxation_and_ground_state": ["The learned potential PET-MAD, first guess at the structure, which DFT may not use (10 atoms): 10 s on 4 vCPUs (AMD EPYC).", "r²SCAN single point, 10 runs: from 8 s (10 atoms, 242 k-points, light settings) to 26 s (20 atoms, 98 k-points, spin-polarised, light settings) on 4 vCPUs (AMD EPYC), summing to 2.5 min.", "r²SCAN single point, 4 runs (20 atoms, spin-polarised, light settings): from 13 s (121 k-points) to 18 s (162 k-points) on 16 vCPUs (AMD EPYC), summing to 60 s.", "r²SCAN relaxation (10 atoms, 242 k-points, 5 steps): 24 s on 4 vCPUs (AMD EPYC).", "r²SCAN relaxation (10 atoms, 676 k-points, 4 steps): 15 s on 16 vCPUs (AMD EPYC).", "r²SCAN single point with band energies (10 atoms, 288 k-points, bands at 155 k-points): 11 s on 16 vCPUs (AMD EPYC).", "r²SCAN single point with density of states (10 atoms, 100 k-points, 800-point k-mesh for the density of states): 19 s on 4 vCPUs (AMD EPYC).", "r²SCAN+SOC single point with density of states (10 atoms, 100 k-points, 800-point k-mesh for the density of states): 20 s on 16 vCPUs (AMD EPYC).", "Together these used 42 vCPU-minutes."]}}